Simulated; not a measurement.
{"formula": "SrGaSiH", "space_group": "P3m1", "property": "refractive index and optical absorption", "method": {"name": "r²SCAN by independent particles, moved to HSE06's gap, without excitons, local fields, phonons or spin–orbit coupling", "program": "dft", "known_error": "In our tests on 54 crystals with direct gaps over 1.2 eV, it missed the refractive index measured below the gap by 3% on average, while Abbe numbers were about a quarter too high, and absorption near the edge was often only half the measured."}, "caution": "Some of these results are doubtful; see the notes after them.", "structure": {"cell": {"a": 4.164, "c": 4.987}, "sites": [["Sr", "1a", 0, 0, 0], ["Ga", "1b", "1/3", "2/3", 0.4499], ["Si", "1c", "2/3", "1/3", 0.5525], ["H", "1b", "1/3", "2/3", 0.1006]], "relaxed_in": "r²SCAN", "starting_structure": "a calculated one from the Materials Project"}, "values": {"refractive_index_at_long_wavelengths": 3.44, "electronic_permittivity": 11.8, "refractive_index_at_589_nm": 4.61, "refractive_index_at_589_nm_by_polarisation": {"across c": 4.9, "along c": 3.96}, "birefringence_at_long_wavelengths": 0.395, "birefringence_at_589_nm": 0.946, "abbe_number": null, "onset_of_direct_absorption_at_1_per_μm_eV": 1.73, "onset_above_band_gap_eV": 0.77, "onset_of_direct_absorption_at_10_per_μm_eV": 2.16, "direct_absorption_at_589_nm_per_μm": 7.0, "efficiency_of_an_ideal_solar_cell_0.5_μm_thick_by_direct_absorption_percent": 12.7}, "ground_state": {"method": "r²SCAN", "program": "dft", "energy_above_hull_meV_per_atom": 0, "magnetic_order": "none"}, "notes_on_the_results": {"notes": ["Every transition is moved up by 0.27 eV, which makes the least direct gap 1.73 eV, as in HSE06. The band gap in HSE06 is 0.96 eV, and without phonons nothing is absorbed between the two.", "The transition across r²SCAN's least direct gap, at M, is allowed: its Kane energy 2|p|²/m is 1.44 eV, as a mean over polarisations (0.84 across c and 2.6 along c).", "The polarisations' onsets lie close together: their spread, from where one reaches 1 per μm to where all do, is 0.01 eV.", "Up to 9 eV, the mean ε₂, smoothed by 0.1 eV, has a peak of 25 at 3.1 eV.", "Light of 589 nm lies above the direct gap, so the index there is the real part of a complex one, which we haven't tested and which can change fast with the wavelength. The mean index rises by 0.2916 from 656 to 486 nm, for an Abbe number of 12.4, which doesn't count, since the crystal absorbs at or near those wavelengths.", "Sunlight (AM1.5G) offers 50.6 mA/cm² above the band gap of 0.96 eV, of which a film 500 nm thick on a mirror, with no reflection at its front, absorbs 21.3 by direct transitions. With only the radiative loss of a perfect absorber with that gap, a film's efficiency would be 12.7%. With so indirect a gap a real film also absorbs with a phonon's help, as silicon does, and could be far more efficient.", "The onsets share the error of HSE06's gap. In our tests on 27 semiconductors to which it gave under 1 eV, HSE06 missed the measured gap by 0.2 eV on average.", "The remaining notes are on the crystal's structure and ground state.", "At its size, the gap in r²SCAN is typically 20 to 40% too narrow, by our tests, and can be under half the real one."]}, "run_times": {"this_property": ["HSE06 single point with band energies (4 atoms, 243 k-points, bands at 4 k-points): 16 s on 16 vCPUs (Intel Xeon).", "r²SCAN single point with independent-particle optics (4 atoms, 525 k-points, 35 bands, k·p interpolation between the k-points): 23 s on 4 vCPUs (Intel Xeon).", "r²SCAN single point with independent-particle optics (4 atoms, 525 k-points, 1 k-point for the optics, 12 empty bands): 9 s on 4 vCPUs (AMD EPYC).", "Together these used 6.4 vCPU-minutes."]}}